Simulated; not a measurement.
{"formula": "SrSn2Se4", "space_group": "Fdd2", "property": "relaxed structure and ground state", "method": {"name": "vdW-DF3-opt2", "program": "VASP 6.6.1", "in_general": "The crystal is relaxed with density functional theory in VASP, a plane-wave PAW code, using vdW-DF3-opt2, a nonlocal van der Waals functional, with spin. DFT starts from a learned potential's guess (PET-MAD or PET-OMat) where that lies near the starting structure, and from the starting structure too where the guess goes far. A few collinear magnetic orders are tried wherever a moment survives, and the relaxation keeps the starting symmetry unless such an order lowers it. All this is at 0 K, for perfectly ordered crystals, without zero-point energy, spin–orbit coupling or a Hubbard U. VASP gives the energies, forces and stresses, and our own optimiser moves the atoms and the cell, with the stress corrected for the finite cutoff."}, "structure": {"cell": {"a": 20.997, "b": 21.138, "c": 14.916}, "sites": [["Sr", "8a", 0, 0, 0], ["Sr", "8a", 0, 0, 0.477], ["Sr", "16b", 0.0031, 0.2468, 0.9895], ["Sn", "16b", 0.0585, 0.1263, 0.1952], ["Sn", "16b", 0.0851, 0.3778, 0.2679], ["Sn", "16b", 0.1075, 0.3737, 0.7707], ["Sn", "16b", 0.1119, 0.1248, 0.7506], ["Se", "16b", 0.0391, 0.374, 0.5904], ["Se", "16b", 0.0257, 0.1219, 0.8726], ["Se", "16b", 0.0148, 0.1278, 0.3555], ["Se", "16b", 0.028, 0.3762, 0.0762], ["Se", "16b", 0.1086, 0.2253, 0.6525], ["Se", "16b", 0.1085, 0.0257, 0.6498], ["Se", "16b", 0.1185, 0.2246, 0.1407], ["Se", "16b", 0.1186, 0.0277, 0.1401]], "relaxed_in": "vdW-DF3-opt2", "starting_structure": "a measured one from the Crystallography Open Database", "before_relaxation": {"space_group": "Fdd2", "cell": {"a": 21.892, "b": 21.893, "c": 13.547}, "sites": [["Sr", "8a", 0, 0, 0], ["Sr", "8a", 0, 0, 0.4948], ["Sr", "16b", 0.0018, 0.2473, 0.9958], ["Sn", "16b", 0.0683, 0.1254, 0.2067], ["Sn", "16b", 0.0741, 0.3748, 0.2785], ["Sn", "16b", 0.1127, 0.3761, 0.7489], ["Sn", "16b", 0.114, 0.1246, 0.7488], ["Se", "16b", 0.0317, 0.3755, 0.6107], ["Se", "16b", 0.0337, 0.1231, 0.8794], ["Se", "16b", 0.0359, 0.127, 0.3844], ["Se", "16b", 0.0369, 0.3743, 0.0979], ["Se", "16b", 0.1205, 0.2153, 0.6332], ["Se", "16b", 0.121, 0.0355, 0.6299], ["Se", "16b", 0.1222, 0.2156, 0.1301], ["Se", "16b", 0.1227, 0.034, 0.1329]]}}, "values": {"volume_Å3_per_atom": 29.56, "density_g_per_cm3": 5.14, "formation_energy_eV_per_atom": -0.842, "band_gap_eV": 1.09, "least_direct_gap_eV": 1.13, "magnetic_order": "none"}, "measured": ["The calculation began from the structure of COD 4000406 (Assoud et al., Chemistry of Materials, 2004, doi:10.1021/cm0499242)."], "notes_on_the_results": {"notes": ["Relaxed SrSn₂Se₄: space group Fdd2, 56 atoms in the primitive cell, 29.56 Å³ per atom, 5.14 g/cm³", "Neighbours: Sr1 and Sr3 have 8 Se at 3.07 to 3.43 Å [distorted SrSe₈ triangular dodecahedron]. Sr2 has 8 Se at 3.06 to 3.48 Å. Sn1 and Sn4 have 4 Se at 2.56 to 2.58 Å [SnSe₄ tetrahedron, angles 101 to 119°]. Sn2 and Sn3 have 4 Se at 2.80 to 3.10 Å [SnSe₄, with angles of 85 to 136°; more Se from 3.60 Å]. Se1, Se4, Se5, Se7 and Se8 have 2 Sn (1 at 2.56 to 2.58 and 1 at 2.91 to 3.10 Å) and 2 Sr at 3.06 to 3.43 Å. Se2 and Se3 have 2 Sn at 2.56 to 2.86 Å (85 to 101° apart) and 2 Sr at 3.20 to 3.34 Å. Se6 has 2 Sn at 2.58 and 2.92 Å (79° apart) and 2 Sr at 3.26 and 3.48 Å. The shortest Sn–Sn distance is 3.46 Å and Sr–Sn 3.92 Å.", "DFT ends in this structure both from the starting structure and from a learned potential's guess.", "Formation energy: −0.842 eV per atom, from fcc Sr (space group Fm-3m), white Sn (space group I4_1/amd; vdW-DF3-opt2 puts this form 13 meV per atom lower than grey Sn) and trigonal Se (space group P3_121).", "Magnetism: no moments survive from a start with parallel spins.", "Band gap (vdW-DF3-opt2): 1.09 eV, indirect, from a point near k = (0.33, 0, 0.33) to a point near k = (0, 0, 0.39). At their nearest, the two edges' k-points lie 0.10 Å⁻¹ apart. The least direct gap is 1.13 eV, at a point near k = (0.22, 0, 0.39). Here k is in the reciprocal axes of the conventional cell."]}, "run_times": {"this_calculation": ["The learned potential PET-MAD, first guess at the structure, which DFT may not use (56 atoms): 29 s on 4 vCPUs (AMD EPYC).", "VASP, vdW-DF3-opt2 single point, 3 runs (56 atoms): from 13 min (4 k-points, spin-polarised, light settings) to 16 min (16 k-points) on 32 vCPUs (AMD EPYC), summing to 43 min.", "The learned potential PET-OMat, finite-difference Hessian to precondition DFT's relaxation, 3 runs (56 atoms): 19 s each on 4 vCPUs (AMD EPYC), summing to 57 s.", "VASP, vdW-DF3-opt2 relaxation, 3 runs (56 atoms, 4 k-points): from 58 min (7 steps) to 2.3 h (19 steps) on 32 vCPUs, summing to 4.6 h.", "VASP, vdW-DF3-opt2 single point with band energies (56 atoms, 2×2×2 k-mesh, bands at 67 k-points): 2.7 h on 32 vCPUs (Intel Xeon).", "Together these used 258 vCPU-hours."]}}